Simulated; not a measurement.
{"series": "Permittivity and gap: a (hkl) superlattice of rutile TiO₂ and GeO₂, with 3 and 3 planes of cations in turn, stress-free", "what_changes": "the layers' plane", "about": "These values are gathered from the members' own records, and the series may have further members that aren't given here. A pair of members is compared in the methods that have both. The methods disagree on it if two put it in opposite orders, each by more than any stated margin, and it's otherwise too close to tell if one is within that margin. Signs are counted likewise. A percentage is null where the mean size is within the margin. Agreement between methods doesn't show that they're right.", "quantities": [{"quantity": "1000 over the static permittivity normal to the layers", "methods_and_checks": ["DFT in VASP at 0 K, in small ordered cells, from structures that the learned potential PET-MAD proposed. Each functional has its own relaxations. A ferroelectric cell's permittivity is that of one frozen domain. So a dopant or strain that makes it more polar can lower it here, and yet raise it at room temperature, by bringing the Curie point nearer. No such permittivity has a check against measurements. Of the checks against measurements that bear on such cells, r²SCAN+rVV10 passed 1 and missed 2, as the members' records say. None was of a superlattice. Undoped rutile TiO₂ is much too soft here. Its permittivity in r²SCAN+rVV10 is about 270 along a and 440 along c, against a measured 90 and 167 at room temperature, and 115 and 251 at 4 K (Samara and Peercy). So it probably turns polar too readily with strain or dopants. In PBEsol even the stress-free crystal distorts, by its vibration at (½, ½, ¼), which the real one doesn't."], "members": [{"member": "(001)", "note": "By formal charges, its ions' shifts give a polarisation in µC/cm² of 10.2 in r²SCAN+rVV10, 12.2 in PBEsol and 11.3 in the LDA. Its own record lists a doubt.", "r²SCAN+rVV10": 39.2, "PBEsol": 37.2, "LDA": 39.4}, {"member": "(100)", "r²SCAN+rVV10": 37.2, "PBEsol": 33.0, "LDA": 37.5}], "agreement": {"margin": 0.5, "all methods": {"on_each_member's_sign": {"agree": 2, "disagree": 0}, "on_each_pair's_order": {"agree": 1, "disagree": 0}}, "PBEsol against r²SCAN+rVV10": {"on_each_member's_sign": {"agree": 2, "disagree": 0}, "on_each_pair's_order": {"agree": 1, "disagree": 0}, "mean_difference": -3.1, "mean_absolute_difference_as_percent_of_the_mean_size": 8.1, "mean_absolute_difference_in_changes_between_members_as_percent_of_their_mean_size": 110.0}, "LDA against r²SCAN+rVV10": {"on_each_member's_sign": {"agree": 2, "disagree": 0}, "on_each_pair's_order": {"agree": 1, "disagree": 0}, "mean_difference": 0.25, "mean_absolute_difference_as_percent_of_the_mean_size": 0.7, "mean_absolute_difference_in_changes_between_members_as_percent_of_their_mean_size": 5.0}}}, {"quantity": "1000 over the mean static permittivity", "methods_and_checks": ["DFT in VASP at 0 K, in small ordered cells, from structures that the learned potential PET-MAD proposed. Each functional has its own relaxations. A ferroelectric cell's permittivity is that of one frozen domain. So a dopant or strain that makes it more polar can lower it here, and yet raise it at room temperature, by bringing the Curie point nearer. No such permittivity has a check against measurements. Of the checks against measurements that bear on such cells, r²SCAN+rVV10 passed 1 and missed 2, as the members' records say. None was of a superlattice. Undoped rutile TiO₂ is much too soft here. Its permittivity in r²SCAN+rVV10 is about 270 along a and 440 along c, against a measured 90 and 167 at room temperature, and 115 and 251 at 4 K (Samara and Peercy). So it probably turns polar too readily with strain or dopants. In PBEsol even the stress-free crystal distorts, by its vibration at (½, ½, ¼), which the real one doesn't."], "members": [{"member": "(001)", "note": "By formal charges, its ions' shifts give a polarisation in µC/cm² of 10.2 in r²SCAN+rVV10, 12.2 in PBEsol and 11.3 in the LDA. Its own record lists a doubt.", "r²SCAN+rVV10": 24.1, "PBEsol": 24.8, "LDA": 26.8}, {"member": "(100)", "r²SCAN+rVV10": 16.6, "PBEsol": 10.6, "LDA": 16.8}], "agreement": {"margin": 0.4, "all methods": {"on_each_member's_sign": {"agree": 2, "disagree": 0}, "on_each_pair's_order": {"agree": 1, "disagree": 0}}, "PBEsol against r²SCAN+rVV10": {"on_each_member's_sign": {"agree": 2, "disagree": 0}, "on_each_pair's_order": {"agree": 1, "disagree": 0}, "mean_difference": -2.65, "mean_absolute_difference_as_percent_of_the_mean_size": 16.5, "mean_absolute_difference_in_changes_between_members_as_percent_of_their_mean_size": 89.3}, "LDA against r²SCAN+rVV10": {"on_each_member's_sign": {"agree": 2, "disagree": 0}, "on_each_pair's_order": {"agree": 1, "disagree": 0}, "mean_difference": 1.45, "mean_absolute_difference_as_percent_of_the_mean_size": 7.1, "mean_absolute_difference_in_changes_between_members_as_percent_of_their_mean_size": 33.3}}}, {"quantity": "the permittivity between fields of ±1 MV/cm normal to the layers", "methods_and_checks": ["DFT in VASP at 0 K, in small ordered cells, from structures that the learned potential PET-MAD proposed. Each functional has its own relaxations. Of the checks against measurements that bear on such cells, r²SCAN+rVV10 passed none and missed 1, as the members' records say. None was of a superlattice."], "members": [{"member": "(001)", "note": "Its own record lists a doubt.", "r²SCAN+rVV10": 25.5, "PBEsol": 26.9, "LDA": 25.4}, {"member": "(100)", "r²SCAN+rVV10": 26.3, "PBEsol": 30.2, "LDA": 26.7}], "agreement": {"margin": 0.8, "all methods": {"on_each_member's_sign": {"agree": 2, "disagree": 0}, "on_each_pair's_order": {"agree": 0, "disagree": 0, "too_close_to_tell": 1}}, "PBEsol against r²SCAN+rVV10": {"on_each_member's_sign": {"agree": 2, "disagree": 0}, "on_each_pair's_order": {"agree": 0, "disagree": 0, "too_close_to_tell": 1}, "mean_difference": 2.65, "mean_absolute_difference_as_percent_of_the_mean_size": 10.2, "mean_absolute_difference_in_changes_between_members_as_percent_of_their_mean_size": 312.5}, "LDA against r²SCAN+rVV10": {"on_each_member's_sign": {"agree": 2, "disagree": 0}, "on_each_pair's_order": {"agree": 0, "disagree": 0, "too_close_to_tell": 1}, "mean_difference": 0.15, "mean_absolute_difference_as_percent_of_the_mean_size": 1.0, "mean_absolute_difference_in_changes_between_members_as_percent_of_their_mean_size": 62.5}}}, {"quantity": "the gap, in eV", "methods_and_checks": ["DFT in VASP at 0 K, in small ordered cells, from structures that the learned potential PET-MAD proposed. Each functional has its own relaxations, but for the hybrids and any G₀W₀, which are on the r²SCAN+rVV10 structures. Of the checks against measurements that bear on such cells, HSE06 passed 1 and missed none, as the members' records say. None was of a superlattice."], "members": [{"member": "(001)", "note": "Its own record lists a doubt.", "r²SCAN+rVV10": 2.23, "PBEsol": 1.79, "LDA": 1.77, "HSE06": 3.56, "dielectric-dependent hybrid": 3.47}, {"member": "(100)", "r²SCAN+rVV10": 2.05, "PBEsol": 1.59, "LDA": 1.61, "HSE06": 3.31, "dielectric-dependent hybrid": 3.23}], "agreement": {"margin": 0.02, "all methods": {"on_each_member's_sign": {"agree": 2, "disagree": 0}, "on_each_pair's_order": {"agree": 1, "disagree": 0}}, "PBEsol against r²SCAN+rVV10": {"on_each_member's_sign": {"agree": 2, "disagree": 0}, "on_each_pair's_order": {"agree": 1, "disagree": 0}, "mean_difference": -0.45, "mean_absolute_difference_as_percent_of_the_mean_size": 21.0, "mean_absolute_difference_in_changes_between_members_as_percent_of_their_mean_size": 11.1}, "LDA against r²SCAN+rVV10": {"on_each_member's_sign": {"agree": 2, "disagree": 0}, "on_each_pair's_order": {"agree": 1, "disagree": 0}, "mean_difference": -0.45, "mean_absolute_difference_as_percent_of_the_mean_size": 21.0, "mean_absolute_difference_in_changes_between_members_as_percent_of_their_mean_size": 11.1}, "HSE06 against r²SCAN+rVV10": {"on_each_member's_sign": {"agree": 2, "disagree": 0}, "on_each_pair's_order": {"agree": 1, "disagree": 0}, "mean_difference": 1.3, "mean_absolute_difference_as_percent_of_the_mean_size": 60.5, "mean_absolute_difference_in_changes_between_members_as_percent_of_their_mean_size": 38.9}, "dielectric-dependent hybrid against r²SCAN+rVV10": {"on_each_member's_sign": {"agree": 2, "disagree": 0}, "on_each_pair's_order": {"agree": 1, "disagree": 0}, "mean_difference": 1.21, "mean_absolute_difference_as_percent_of_the_mean_size": 56.5, "mean_absolute_difference_in_changes_between_members_as_percent_of_their_mean_size": 33.3}}}]}